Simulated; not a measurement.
{"formula": "Ti4FeSb2", "space_group": "I4/mcm", "property": "altermagnetism and spin splitting", "method": {"name": "r²SCAN", "program": "dft", "known_error": "Its classing of a given order agreed with a second analysis for all 137 antiferromagnets in our tests, so it is as sure as the calculated order and structure."}, "notes": ["The values leave out spin–orbit coupling.", "The remaining notes are on the crystal's structure and ground state.", "r²SCAN puts the magnetic metals Cr, Fe and Co too low in energy beside many of their compounds, so one that has been made can seem unstable, most of all where that element is among its competing phases.", "r²SCAN can give a metal moments that are too large, or that the real one lacks, and can choose the wrong order."], "values": {"is_altermagnet": false, "largest_spin_moment_within_a_sphere_μB": 1.75}, "structure": {"cell": {"a": 10.388, "c": 4.829}, "sites": [["Ti", "16k", 0.0827, 0.2011, 0], ["Fe", "4a", 0, 0, 0.25], ["Sb", "8h", 0.1442, 0.6442, 0]], "relaxed_in": "r²SCAN", "starting_structure": "a calculated one, made by putting other elements into a structure from the Materials Project or the Crystallography Open Database and relaxing it with the learned potential PET-OMat"}, "ground_state": {"method": "r²SCAN", "program": "dft", "energy_above_hull_meV_per_atom": 33, "magnetic_order": "antiferromagnetic"}, "notes_on_the_results": {"notes": ["In the calculated order, spins are parallel out to 7.24 Å, and opposed in all of the Fe–Fe pairs at 7.35 Å and in all at 7.73 Å. The real crystal's pattern can be another.", "It isn't an altermagnet, since a translation takes one spin's atoms to the other's, which makes the two spins' bands the same at every k-point. None of the orders that were searched is one."]}}